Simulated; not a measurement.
{"formula": "Sr2MnZrO6", "space_group": "Fm-3m", "property": "surface energy and band edges", "of": {"face": "(3 1 1)", "terminations": ["SrO2 (out of SrO3), with Zr at 0.58 Å beneath it as cut", "O (out of SrO3), with Mn at 0.57 Å, SrO3 at 1.17 Å and Zr at 1.77 Å beneath it as cut"]}, "method": {"name": "r²SCAN+U (U = 1.7 eV on Mn) on a slab, with HSE06 for the band edges that are marked so", "program": "dft", "known_error": "Magnets with a gap are untested, and on ten faces of other crystals ionisation energies were on average 0.8 eV too low in r²SCAN and 0.4 eV off in HSE06, and up to 1.7 and 1.1 too low. No slab in those tests had a U."}, "notes": ["The slab was started in the crystal's magnetic order, and no other was tried at the face.", "The band edges are the crystal's own, and leave out the face's states in the gap, which either side may hold.", "The moments are sizes, for each element's outermost atoms, however deep those lie. Each is within a sphere whose radius is about 0.4 of its atom's shortest bond, so a change in that bond at the face changes the value by that alone.", "The cut shares one plane's atoms unevenly between the two sides, and a face that ends in a whole plane can have very different values.", "The cut breaks 26.9 Sr–O (2.80 Å), 5.8 Zr–O (2.06 Å) and 3.8 Mn–O (1.90 Å) bonds per nm², for the two new faces together.", "The slab's two sides differ, so its energy and stress are their means, and any pair of numbers is in the order of the terminations.", "With a U, the d or f electrons at a face may have several states, and no other was sought.", "The slab is bare and stoichiometric. A learned potential (PET-OMat) chose its cut and starting positions, from which r²SCAN+U relaxed it, with its middle held. A reconstruction may have been missed.", "The remaining notes are on the crystal's structure and ground state.", "In our tests on oxides, the gap in r²SCAN with a U missed measured ones by 0.5 eV on average, and was about as often too wide as too narrow.", "r²SCAN+U can choose the wrong magnetic order, or give one to a crystal that really has none."], "caution": "Some of these results are doubtful; see the notes after them.", "structure": {"cell": {"a": 7.918}, "sites": [["Sr", "8c", 0.25, 0.25, 0.25], ["Mn", "4a", 0, 0, 0], ["Zr", "4b", 0.5, 0.5, 0.5], ["O", "24e", 0.2394, 0, 0]], "relaxed_in": "r²SCAN+U (U = 1.7 eV on Mn)", "starting_structure": "a calculated one from the Materials Project", "slab": {"atoms": 160, "thickness_A": 19.1, "surface_cell": {"a": 9.7, "b": 11.2, "gamma": 106.8}}}, "values": {"mean_surface_energy_J_per_m2": 1.56, "ionisation_energy_eV": [5.72, 6.17], "electron_affinity_eV": [3.46, 3.92], "ionisation_energy_hse06_eV": [6.43, 6.82], "electron_affinity_hse06_eV": [3.07, 3.45], "filled_surface_states_above_valence_top_eV": 0.59, "mean_tensile_surface_stress_averaged_over_directions_N_per_m": 0.8, "outer_atoms_move_out_from_slab_middle_A": [{"O": {"least": -0.09, "greatest": 0.35}, "Sr": -0.18}, {"O": 0.32}], "moment_within_spheres_of_topmost_atoms_μB": [{"Mn": 2.51}, {"Mn": 2.32}], "their_moment_within_spheres_in_the_crystal_μB": [{"Mn": 2.56}, {"Mn": 2.56}]}, "ground_state": {"method": "r²SCAN+U", "program": "dft", "energy_above_hull_meV_per_atom": 0, "magnetic_order": "antiferromagnetic"}, "notes_on_the_results": {"notes": ["Relaxing moves O atoms by up to 1.5 Å, so the values are of a face that has rearranged, and may no longer end as it was cut.", "Another cut of this face gives 1.71 J/m², as the mean of its two sides.", "The remaining notes are on the crystal's structure and ground state.", "In rougher runs, whose k-points may differ, another magnetic order lies only 0.7 meV per Mn above the one that is given, and has a gap in r²SCAN+U that is about 0.5 eV wider."]}, "run_times": {"this_property": ["The learned potential PET-OMat, first guess at the structure, which DFT may not use (20 atoms): 11 s on 4 vCPUs (AMD EPYC).", "The learned potential PET-OMat, screening and relaxations of candidate slabs, 5 runs: from 7 s (at most 96 atoms) to 6.4 min (at most 200 atoms, 1 face) on 16 vCPUs (AMD EPYC), summing to 20 min.", "r²SCAN+U single point, 13 runs (spin-polarised): from 15 s (40 atoms, 9 k-points, cell with vacuum) to 14 min (160 atoms, 6 k-points, cell with vacuum) on 16 vCPUs, summing to 40 min.", "r²SCAN+U single point, 4 runs (spin-polarised): from 51 s (40 atoms, 9 k-points, cell with vacuum) to 2.5 min (40 atoms, 16 k-points, cell with vacuum) on 4 vCPUs, summing to 5.4 min.", "r²SCAN+U single point (100 atoms, 6 k-points, spin-polarised, cell with vacuum): 7 s on one H100 GPU.", "r²SCAN+U relaxation in a fixed cell (40 atoms, 9 k-points, spin-polarised, cell with vacuum, 5 steps): 1.9 min on 4 vCPUs (Intel Xeon Platinum 8488C).", "r²SCAN+U relaxation in a fixed cell, 6 runs (spin-polarised, cell with vacuum): from 24 s (60 atoms, 9 k-points, 6 steps) to 13 min (160 atoms, 4 k-points, 9 steps) on 16 vCPUs, summing to 25 min.", "r²SCAN+U relaxation in a fixed cell (100 atoms, 4 k-points, spin-polarised, cell with vacuum, 7 steps): 9 s on one H100 GPU.", "r²SCAN+U single point with band energies, 4 runs (spin-polarised, cell with vacuum): from 68 s (60 atoms, 16 k-points, bands at 17 k-points) to 18 min (160 atoms, 6 k-points, bands at 14 k-points) on 16 vCPUs, summing to 34 min.", "r²SCAN+U single point with band energies (20 atoms, 32 k-points, bands at 1 k-point, spin-polarised): 21 s on 4 vCPUs (Intel Xeon).", "HSE06 single point, 5 runs (spin-polarised): from 27 s (20 atoms, 32 k-points) to 14 min (100 atoms, 4 k-points, cell with vacuum) on 16 vCPUs, summing to 35 min.", "Together these used 42 vCPU-hours and 16 s of an H100.", "These runs were for 4 cuts of its faces together."]}}